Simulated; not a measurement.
{"formula": "W5O11(PO4)2", "space_group": "P2_1/c", "property": "magnetic moments under pressure", "method": {"name": "r²SCAN+U (U = 3 eV on W), from cells of slightly less and more volume with the shape and atoms relaxed, at 0 K", "program": "dft", "known_error": "In our tests of r²SCAN on three strongly magnetic metals, the net moment's fall with pressure was within 12% of the measured one in two of them, but three times too small in YFe₂, and in 29 crystals whose d ln m/d ln V was 1 or more, another meta-GGA found no magnetic order in half, and typically differed by a factor of two in the rest."}, "notes": ["The values leave out spin–orbit coupling.", "The remaining notes are on the crystal's structure and ground state.", "The magnetic orders were compared without spin–orbit coupling, which is strong on W, and can change which is lowest.", "r²SCAN+U can choose the wrong magnetic order, or give one to a crystal that really has none.", "A U can give moments to a compound with one d electron that really has none, as it does the metal SrVO₃, and VO₂, whose ions really pair."], "caution": "Some of these results are doubtful; see the notes after them.", "values": {"log_moment_slope_with_log_volume": null, "hydrostatic_bulk_modulus_GPa": null}, "structure": {"cell": {"a": 5.302, "b": 6.589, "c": 21.176, "beta": 104.05}, "sites": [["W", "2a", 0, 0, 0], ["W", "4e", 0.1436, 0.1603, 0.6464], ["W", "4e", 0.4306, 0.1727, 0.4267], ["P", "4e", 0.3187, 0.5325, 0.3034], ["O", "2d", 0.5, 0, 0.5], ["O", "4e", 0.076, 0.177, 0.0744], ["O", "4e", 0.1218, 0.6762, 0.3214], ["O", "4e", 0.1108, 0.0226, 0.3886], ["O", "4e", 0.2153, 0.0264, 0.7319], ["O", "4e", 0.2483, 0.1435, 0.9652], ["O", "4e", 0.2611, 0.6855, 0.5438], ["O", "4e", 0.3493, 0.1595, 0.8449], ["O", "4e", 0.3943, 0.0159, 0.6207], ["O", "4e", 0.4182, 0.1363, 0.1897]], "relaxed_in": "r²SCAN+U (U = 3 eV on W)", "starting_structure": "a calculated one from the Materials Project"}, "ground_state": {"method": "r²SCAN+U", "program": "dft", "energy_above_hull_meV_per_atom": 0, "magnetic_order": "ferromagnetic", "kind_of_order_is_decided_in_this_method": false}, "notes_on_the_results": {"notes": ["Under pressure the structure rearranges, with atoms moving by up to 0.22 Å, so the numbers that follow may be far off, and don't count as results. With 2% less and more volume (steps of 0.02 in ln V), and the shape and atoms relaxed, in the same magnetic order, the pressure changes by +1.48 and −1.34 GPa, which is a bulk modulus of 70.5 GPa. Each 1% of volume changes a by 0.45%, b by 0.33% and c by 0.29%, and the angles too. The integral of the spin density's size, which is 0.13 μB per atom, changes by −0.49% when squeezed and by +0.53% when stretched, so d ln m/d ln V is 0.25. The net moment doesn't change.", "Its elastic constants didn't settle whether the structure is mechanically stable, and these results are for it with its symmetry kept.", "The remaining notes are on the crystal's structure and ground state.", "The magnetic order is undecided, since the lowest states are too close to rank with confidence.", "The ground state's Fermi level lies about 1.0 eV above a gap of about 1.4 eV, with 4 electrons between them for every 52 atoms.", "The crystal comes out as a metal with its U, which suits insulators: a U favours moments, and an order of charges or orbitals that would open a gap can be missed."]}, "run_times": {"this_property": ["r²SCAN+U relaxation in a fixed cell, 7 runs (52 atoms, 140 k-points, spin-polarised): from 5.1 min to 9.1 min (both of those: 7 steps) on 16 vCPUs (Intel Xeon), summing to 52 min."]}}